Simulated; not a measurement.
{"step": "W(N(CH3)2)2* → W(N(CH3)2)* + N(CH3)2*", "face": "W(110)", "about": "Part of a network of reactions for the thermal atomic layer deposition of W on itself. The slab was cut from the crystal at rev-vdW-DF2's lattice (a = 3.172 Å), and is 6.7 Å thick, with its lowest 50% of atoms held. In rev-vdW-DF2's tests of this slab with Cl, CO and an adatom, a finer k-mesh than the energies' moved an energy of adsorption by up to 0.04 eV (2.1%), a wider cell (where the site was the same) by 0.010 eV (0.5%), and more held layers by 0.02 eV (0.8%), where the percentages are of those energies' mean size.", "method": "Plane-wave PAW DFT in our DFT code. rev-vdW-DF2 made the structures and vibrations, from starts that learned potentials proposed, and r²SCAN+rVV10, optB88-vdW and RPBE are single points on those structures. optB88-vdW is close kin to rev-vdW-DF2, so their agreement shows little, and RPBE has no dispersion, so it binds large fragments too weakly. A star marks what is adsorbed. Each fragment is alone in its cell on a clean face, where a film that grows is crowded and rough. Energies are electronic, with no zero-point energy unless they say so. The slab is W64, with its lowest 32 atoms held, in a cell of 1.14 nm² by 25 Å, with a dipole correction. Its k-mesh is 3×3 for structures and 3×3 for energies, which are extrapolated from a Gaussian smearing of 0.2 eV. Each energy had a search for lower electronic states. rev-vdW-DF2's also tested for a magnet, and the other methods have spin only where it found one. Wavenumbers are with the slab held still, so by the reduced mass the stretch of a bond to one of its atoms is too low, by up to about half where that atom is much the lighter. Reactants and products are each at their lowest found, and apart, from runs that aren't among those timed here. Atoms count as bonded within 1.22 times the sum of their covalent radii plus 0.1 Å, and hollows of different stacking aren't told apart.", "search": "The learned potential PET-MAD began 18 scans and 40 guesses with the bonds half made, and refined the lowest, which it also tried at 24 other places. Another learned potential climbed from 32 copies of the lowest tops. DFT tried 2 of the lowest paths, and a lower one may exist. Moves between sites and conformers are taken to be faster than the step. One calculator jumped between all these structures, which is the likely cause of any warning on its trajectory's energy.", "known_errors": ["Against 15 barriers of small molecules on Ru, Rh, Ir and NiAl, derived from measurements (three are those of functionals that match molecular beams, one of them RPBE), the mean absolute error was 0.41 eV (46% of the mean size) in rev-vdW-DF2, 0.50 (55%) in r²SCAN+rVV10, 0.35 (39%) in optB88-vdW and 0.16 (18%) in RPBE. On average rev-vdW-DF2 put the 7 from the gas 0.56 eV (77%) too low, the 5 splittings on the surface 0.29 eV (31%) too low and the 3 recombinations 0.28 eV (22%) too high. In rev-vdW-DF2, 29 differences between them of over 0.2 eV (0.87 on average) were 58% off, and 86% had the right sign. So rev-vdW-DF2 missed our pass mark (0.2 eV and 25%, with differences under 50% off and 85% right in sign). RPBE met it. Trends between faces are barely tested. No measured case had a halogen, a precursor or a large ligand, or was on Mo or a silicide.", "In all 26 whole reactions that were checked against tabulated enthalpies (of metal halides, carbonyls and RuO₄), all four methods put the way from the gaseous precursor to the film too far uphill, by a mean 1.6 to 1.9 eV a molecule (47% to 57% of the mean size). Their spread doesn't show this error, and how it's shared among the steps is unknown.", "A random 162 steps were searched again on PET-MAD alone, about three times as hard and from another seed. In rev-vdW-DF2 its top was over 0.1 eV lower (about 14% of a typical barrier) in 24, and that much higher in 11. Only 10 of the lower ones were converged saddles that lead to the products, and those were at most 0.5 eV lower.", "As a test of the program alone, VASP made r²SCAN+rVV10 single points on the same structures for 1099 steps of smaller fragments without spin. Its barriers differed from our DFT code's by a mean 0.004 eV (0.6% of their mean size), and by at most 0.03."], "outcome": "The top is a saddle that was converged on DFT's forces, with a negative curvature along its mode. DFT relaxations from its two sides gave the structures before and after it. Those could stop at 0.05 eV/Å, so either may be a shelf and no true minimum.", "top_above_the_reactants_eV": {"rev-vdW-DF2": 1.28, "r²SCAN+rVV10": 1.35, "optB88-vdW": 1.29, "RPBE": 1.35, "range": "0.07 eV, 5% of their mean size (0.07 eV without RPBE)"}, "reaction_energy_eV": {"rev-vdW-DF2": 0.87, "r²SCAN+rVV10": 0.93, "optB88-vdW": 0.9, "RPBE": 0.9, "range": "0.06 eV, 7% of their mean size (0.06 eV without RPBE)", "signs": "agree"}, "rates": {"about": "By transition-state theory, at kT/h over the highest in free energy of the top and the two sides, with no tunnelling, diffusion or count of equivalent paths. Where two fragments meet, a constant is per site, and is to be multiplied by both coverages. The adsorbate's atoms vibrate harmonically on a rigid slab, with imaginary modes and those under 50 cm⁻¹ raised to that, which understates the entropy of what is loosely bound.", "°C": [200, 300, 400], "forward": {"rev-vdW-DF2_zero_point_change_to_the_top_eV": -0.06, "rev-vdW-DF2_prefactor_over_the_top_at_300_°C_per_s": "1.1e+13", "log10_rate_constant_per_s": {"rev-vdW-DF2": [0.0, 2.3, 3.9], "r²SCAN+rVV10": [-0.8, 1.7, 3.4], "optB88-vdW": [-0.2, 2.2, 3.8], "RPBE": [-0.8, 1.7, 3.4], "range": [0.8, 0.6, 0.5], "range_without_RPBE": [0.8, 0.6, 0.5]}}, "backward": {"rev-vdW-DF2_zero_point_change_to_the_top_eV": -0.01, "rev-vdW-DF2_prefactor_over_the_top_at_300_°C_per_s": "2.9e+12", "log10_rate_constant_per_s": {"rev-vdW-DF2": [8.2, 9.0, 9.5], "r²SCAN+rVV10": [8.1, 8.9, 9.4], "optB88-vdW": [8.4, 9.1, 9.6], "RPBE": [7.8, 8.7, 9.2], "range": [0.6, 0.4, 0.4], "range_without_RPBE": [0.3, 0.2, 0.2]}}}, "in_rev-vdW-DF2": {"apart": {"W(N(CH3)2)2*": "W to 4 W; N to 1 W (×2)", "W(N(CH3)2)*": "W to 4 W; N to 1 W", "N(CH3)2*": "N to 2 W"}, "along_the_path": {"before": {"eV_against_the_top_on_the_structures_mesh": -1.28, "parting_W1–N15_Å": 2.12, "bonded": "W to 4 W; N to 1 W (×2)"}, "top": {"eV_against_the_top_on_the_structures_mesh": 0.0, "parting_W1–N15_Å": 2.97, "bonded": "W to 4 W; N to 1 W; N to 2 W"}, "after": {"eV_against_the_top_on_the_structures_mesh": -0.27, "parting_W1–N15_Å": 3.77, "bonded": "W to 4 W; N to 1 W; N to 2 W"}}, "at_the_top": {"bonds_to_the_slab_Å": {"W1–W(s)": [2.49, 2.52, 2.85, 2.9], "N6–W(s)": [2.21], "N15–W(s)": [2.19, 2.56]}, "own_bonds_Å": {"W1–N6": 2.1, "C2–N6": 1.48, "N6–C7": 1.48, "C11–N15": 1.48, "N15–C16": 1.48}, "bader_charge_e": -0.81, "bader_charges_e": {"W1": 0.26, "C2": 0.27, "N6": -1.11, "C7": 0.28, "C11": 0.3, "N15": -1.1, "C16": 0.3}, "work_function_eV": {"clean": 5.02, "with_it": 3.67}, "d_band_centre_of_the_bonded_atoms_when_clean_eV": 0.0, "largest_move_of_a_slab_atom_Å": 0.2, "wavenumbers_cm-1": "199i 61 82 85 98 129 153 158 171 179 224 227 251 258 268 283 294 319 439 484 499 876 884 986 987 1049 1050 1085 1089 1091 1107 1158 1175 1349 1362 1370 1379 1385 1400 1404 1413 1414 1424 1427 1427 2782 2832 2860 2867 2871 2888 2924 2926 2930 2945 2988 2990", "structure_Å": "W1 0.00 0.00 1.94; C2 -2.68 0.53 3.16; H3 -2.89 -0.45 2.70; H4 -2.35 0.37 4.21; H5 -3.61 1.12 3.17; N6 -1.63 1.25 2.39; C7 -1.26 2.46 3.16; H8 -2.12 3.15 3.19; H9 -0.99 2.19 4.20; H10 -0.41 2.96 2.69; C11 1.10 -2.89 2.87; H12 0.21 -3.23 2.31; H13 0.72 -2.26 3.70; H14 1.58 -3.78 3.33; N15 2.04 -2.15 2.02; C16 3.17 -1.76 2.88; H17 2.82 -1.17 3.75; H18 3.89 -1.12 2.34; H19 3.71 -2.65 3.26; W(s) -0.99 -1.23 0.01; W(s) -1.86 1.40 0.20; W(s) 1.78 -1.21 0.07; W(s) 0.91 1.40 0.05; W(s) 2.72 -3.71 0.10"}}, "run_times": ["a search for a fragment's poses with the learned potential PET-MAD (83 atoms): 503 s on 16 vCPUs (AMD EPYC).", "a search for a step's saddles with the learned potential PET-MAD (83 atoms): 838 s on 16 vCPUs (Intel Xeon).", "rev-vdW-DF2 search for a saddle and its ends in our DFT code, with the learned potential PET-MAD choosing the steps (83 atoms): 1,324 s on 16 vCPUs (AMD EPYC).", "rev-vdW-DF2 relaxation of a slab in our DFT code (64 atoms): 78 s on 16 vCPUs (Intel Xeon).", "rev-vdW-DF2 single point on a slab in our DFT code, with a search for lower electronic states, 3 runs (64 to 83 atoms): 122 to 322 s each on 16 vCPUs (AMD EPYC, Intel Xeon).", "r²SCAN+rVV10 single point on a slab in our DFT code, with a search for lower electronic states, 2 runs (64 to 83 atoms): 140 to 151 s each on 16 vCPUs (AMD EPYC).", "optB88-vdW single point on a slab in our DFT code, with a search for lower electronic states, 2 runs (64 to 83 atoms): 45 to 94 s each on 16 vCPUs (AMD EPYC, Intel Xeon).", "RPBE single point on a slab in our DFT code, with a search for lower electronic states, 2 runs (64 to 83 atoms): 29 to 52 s each on 16 vCPUs (AMD EPYC).", "searches for saddles and their ends with a learned potential, and not DFT (83 atoms): 22 s on one shared H100.", "rev-vdW-DF2 force constants of an adsorbate by finite differences in our DFT code, 4 runs (83 atoms): 804 to 1,243 s each on 16 vCPUs (AMD EPYC, Intel Xeon)."]}